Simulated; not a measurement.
{"material": "amorphous Al₀.₅B₀.₅O₀.₉₁N₀.₃₉ on GaN", "family": "amorphous insulators on GaN and silicon carbide", "design": {"channel": "GaN", "host": "Al", "guest": "B", "share": 0.5, "nitrogen": 0.3}, "what": "one periodic stack of amorphous Al₀.₅B₀.₅O₀.₉₁N₀.₃₉ and GaN(0001), with two interfaces", "formula": "Al31Ga120B31H18N146O63", "method": "Quenched from the melt with the learned potential PET-MAD, and partly relaxed in r²SCAN with the channel's inner planes held. The barriers use this stack's line-up, HSE06 edges for the channel, and dielectric-dependent PBE0 edges for the vibrating glass. The channel is two mirrored halves, whose backs are capped with hydrogen and face each other across a gap.", "check_against_measurements": {"summary": "Barriers for holes were compared with 18 photoemission values from three groups, mostly of simple oxides on GaN. A change of insulator within one group's values was 0.63 eV off, against 1.03 eV for predicting no change, but among the metal oxides alone it was hardly better than predicting no change. Barriers for electrons failed the same check (1.6 eV off, no better than no change), and oxynitrides, the interface's own dipole and the other properties are unchecked.", "properties": {"barrier for holes": {"bar": "missed, with an error in a change of 0.63 eV, where 0.5 was allowed and predicting no change gives 1.03", "least_change_taken_as_resolved": "0.65 eV"}}, "failed": {"barrier for electrons": "an error in a change of 1.63 eV, against a bar of 0.50 and 1.60 for predicting no change"}}, "known_limit": "Against 12 measured cases on GaN and SiC, ten of this method's conduction edges were within about 0.8 eV, as often high as low. MgO's was about 3 eV too low, and that of an oxide of Al and Ti 1.5 eV too high. So a change in the barrier for electrons between insulators was no better than predicting none.", "caveats": ["By our own rule, a cell is partly crystallised if its cations' strongest Bragg peak is over half a perfect crystal's. Glassy ones have 0.15 to 0.4 of it, and some lie between.", "The hybrid's gaps of these glasses can miss those of real films by about 2 eV either way. Silica's is 9.9 eV against a measured 8.9 (Afanas'ev and Stesmans, 2000), and MgO's barriers on GaN are 2.3 eV for holes and 0.1 for electrons, against a measured 1.2 and 2.8 (Supardan and colleagues, 2019)."], "against_photoemission": "This very pair wasn't compared. In the check's Al₂O₃ on GaN, the insulator's conduction edge over the channel's valence edge is 0.13 eV above the median of 3 series of measurements (whose values span 0.8 eV), and the barrier for holes is within 0.1 eV of the median of 2 series of measurements (whose values span 0.8 eV). In the check's Al₀.₆₄Ti₀.₃₆O₁.₆₈ on GaN, the insulator's conduction edge over the channel's valence edge is 1.55 eV above one group's measured value, and the barrier for holes is 0.66 eV above one group's measured value. Nitrogen moves the valence edge, and this design may miss by another amount.", "quench_ps": 13.8, "partly_crystallised": false, "strongest_bragg_peak_of_the_cations": 0.205, "barriers_ev": {"electrons": 3.896, "holes": -0.247}, "r2scan_gap_at_one_k_point_ev": 0.158, "largest_force_left_ev_angstrom": 0.085, "structure_from_learned_potential": {"lattice_angstrom": [[9.567, 5.524, 0.0], [-9.567, 5.524, 0.0], [0.0, 0.0, 47.579]], "sites_fractional": [["Ga", 0.0013, 0.5083, 0.5878], ["Ga", 0.1747, 0.8406, 0.5894], ["Ga", 0.0107, 0.0075, 0.5902], ["Ga", 0.1449, 0.329, 0.5887], ["Ga", 0.3309, 0.6658, 0.5864], ["Ga", 0.3409, 0.1876, 0.5877], ["Ga", 0.4941, 0.5055, 0.5885], ["Ga", 0.6762, 0.8399, 0.5894], ["Ga", 0.499, 0.0047, 0.5881], ["Ga", 0.6742, 0.3361, 0.5904], ["Ga", 0.8308, 0.6672, 0.5887], ["Ga", 0.8278, 0.163, 0.5884], ["N", 0.1701, 0.6736, 0.5749], ["N", 0.3358, 0.0128, 0.5763], ["N", 0.1677, 0.1731, 0.5751], ["N", 0.3229, 0.4944, 0.5762], ["N", 0.5031, 0.8364, 0.578], ["N", 0.5127, 0.347, 0.576], ["N", 0.6659, 0.6701, 0.576], ["N", 0.8424, 0.0032, 0.5756], ["N", 0.6634, 0.1647, 0.575], ["N", 0.8354, 0.5063, 0.5752], ["N", 0.0023, 0.8355, 0.5781], ["N", 0.9871, 0.3373, 0.5744], ["Ga", 0.1662, 0.6672, 0.5341], ["Ga", 0.3336, 0.0019, 0.5348], ["Ga", 0.1663, 0.1671, 0.5345], ["Ga", 0.3317, 0.498, 0.5346], ["Ga", 0.5014, 0.8344, 0.535], ["Ga", 0.5027, 0.3352, 0.5348], ["Ga", 0.6669, 0.667, 0.5347], ["Ga", 0.8353, 0.0008, 0.5347], ["Ga", 0.6668, 0.1671, 0.5345], ["Ga", 0.8332, 0.5001, 0.5347], ["Ga", 0.0002, 0.8338, 0.5355], ["Ga", 0.9983, 0.3338, 0.5341], ["N", 0.0, 0.5, 0.5217], ["N", 0.1667, 0.8333, 0.5217], ["N", 0.0, 0.0, 0.5217], ["N", 0.1667, 0.3333, 0.5217], ["N", 0.3333, 0.6667, 0.5217], ["N", 0.3333, 0.1667, 0.5217], ["N", 0.5, 0.5, 0.5217], ["N", 0.6667, 0.8333, 0.5217], ["N", 0.5, 0.0, 0.5217], ["N", 0.6667, 0.3333, 0.5217], ["N", 0.8333, 0.6667, 0.5217], ["N", 0.8333, 0.1667, 0.5217], ["Ga", 0.0, 0.5, 0.4805], ["Ga", 0.1667, 0.8333, 0.4805], ["Ga", 0.0, 0.0, 0.4805], ["Ga", 0.1667, 0.3333, 0.4805], ["Ga", 0.3333, 0.6667, 0.4805], ["Ga", 0.3333, 0.1667, 0.4805], ["Ga", 0.5, 0.5, 0.4805], ["Ga", 0.6667, 0.8333, 0.4805], ["Ga", 0.5, 0.0, 0.4805], ["Ga", 0.6667, 0.3333, 0.4805], ["Ga", 0.8333, 0.6667, 0.4805], ["Ga", 0.8333, 0.1667, 0.4805], ["N", 0.1667, 0.6667, 0.4671], ["N", 0.3333, 1.0, 0.4671], ["N", 0.1667, 0.1667, 0.4671], ["N", 0.3333, 0.5, 0.4671], ["N", 0.5, 0.8333, 0.4671], ["N", 0.5, 0.3333, 0.4671], ["N", 0.6667, 0.6667, 0.4671], ["N", 0.8333, 1.0, 0.4671], ["N", 0.6667, 0.1667, 0.4671], ["N", 0.8333, 0.5, 0.4671], ["N", 0.0, 0.8333, 0.4671], ["N", 1.0, 0.3333, 0.4671], ["Ga", 0.1667, 0.6667, 0.4259], ["Ga", 0.3333, 1.0, 0.4259], ["Ga", 0.1667, 0.1667, 0.4259], ["Ga", 0.3333, 0.5, 0.4259], ["Ga", 0.5, 0.8333, 0.4259], ["Ga", 0.5, 0.3333, 0.4259], ["Ga", 0.6667, 0.6667, 0.4259], ["Ga", 0.8333, 1.0, 0.4259], ["Ga", 0.6667, 0.1667, 0.4259], ["Ga", 0.8333, 0.5, 0.4259], ["Ga", 0.0, 0.8333, 0.4259], ["Ga", 1.0, 0.3333, 0.4259], ["N", 0.0, 0.5, 0.4125], ["N", 0.1667, 0.8333, 0.4125], ["N", 0.0, 0.0, 0.4125], ["N", 0.1667, 0.3333, 0.4125], ["N", 0.3333, 0.6667, 0.4125], ["N", 0.3333, 0.1667, 0.4125], ["N", 0.5, 0.5, 0.4125], ["N", 0.6667, 0.8333, 0.4125], ["N", 0.5, 0.0, 0.4125], ["N", 0.6667, 0.3333, 0.4125], ["N", 0.8333, 0.6667, 0.4125], ["N", 0.8333, 0.1667, 0.4125], ["Ga", 0.0, 0.5, 0.3714], ["Ga", 0.1667, 0.8333, 0.3714], ["Ga", 0.0, 0.0, 0.3714], ["Ga", 0.1667, 0.3333, 0.3714], ["Ga", 0.3333, 0.6667, 0.3714], ["Ga", 0.3333, 0.1667, 0.3714], ["Ga", 0.5, 0.5, 0.3714], ["Ga", 0.6667, 0.8333, 0.3714], ["Ga", 0.5, 0.0, 0.3714], ["Ga", 0.6667, 0.3333, 0.3714], ["Ga", 0.8333, 0.6667, 0.3714], ["Ga", 0.8333, 0.1667, 0.3714], ["N", 0.1667, 0.6667, 0.3579], ["N", 0.3333, 1.0, 0.3579], ["N", 0.1667, 0.1667, 0.3579], ["N", 0.3333, 0.5, 0.3579], ["N", 0.5, 0.8333, 0.3579], ["N", 0.5, 0.3333, 0.3579], ["N", 0.6667, 0.6667, 0.3579], ["N", 0.8333, 1.0, 0.3579], ["N", 0.6667, 0.1667, 0.3579], ["N", 0.8333, 0.5, 0.3579], ["N", 0.0, 0.8333, 0.3579], ["N", 1.0, 0.3333, 0.3579], ["H", 0.3333, 1.0, 0.3365], ["H", 0.1667, 0.1667, 0.3365], ["H", 0.3333, 0.5, 0.3365], ["H", 0.5, 0.8333, 0.3365], ["H", 0.6667, 0.6667, 0.3365], ["H", 0.6667, 0.1667, 0.3365], ["H", 0.8333, 0.5, 0.3365], ["H", 0.0, 0.8333, 0.3365], ["H", 1.0, 0.3333, 0.3365], ["Ga", 0.0033, 0.4951, 0.999], ["Ga", 0.1619, 0.8267, 0.0014], ["Ga", 0.0045, 0.9881, 0.0035], ["Ga", 0.1763, 0.3341, 0.0023], ["Ga", 0.3364, 0.6679, 0.999], ["Ga", 0.3395, 0.1616, 0.9999], ["Ga", 0.5014, 0.4978, 0.9998], ["Ga", 0.6734, 0.8264, 0.9999], ["Ga", 0.5056, 0.0024, 0.0007], ["Ga", 0.6721, 0.3314, 0.0003], ["Ga", 0.8271, 0.6497, 0.9964], ["Ga", 0.843, 0.1635, 0.0012], ["N", 0.1692, 0.6631, 0.014], ["N", 0.3355, 0.9943, 0.0137], ["N", 0.1715, 0.1623, 0.0127], ["N", 0.3387, 0.5026, 0.0139], ["N", 0.5086, 0.8344, 0.0125], ["N", 0.5038, 0.3324, 0.0127], ["N", 0.6677, 0.6611, 0.0132], ["N", 0.8372, 0.9938, 0.0133], ["N", 0.6746, 0.1658, 0.0133], ["N", 0.838, 0.4945, 0.0134], ["N", 0.992, 0.818, 0.015], ["N", 0.0065, 0.33, 0.014], ["Ga", 0.1668, 0.6659, 0.0546], ["Ga", 0.3334, 0.9988, 0.0548], ["Ga", 0.1678, 0.1663, 0.0549], ["Ga", 0.3348, 0.5016, 0.0549], ["Ga", 0.5009, 0.8331, 0.0543], ["Ga", 0.5009, 0.3339, 0.0544], ["Ga", 0.6677, 0.666, 0.0543], ["Ga", 0.833, 0.9988, 0.055], ["Ga", 0.6677, 0.1671, 0.0547], ["Ga", 0.8347, 0.5006, 0.0542], ["Ga", 0.9982, 0.8295, 0.0552], ["Ga", 0.0007, 0.334, 0.055], ["N", 0.0, 0.5, 0.068], ["N", 0.1667, 0.8333, 0.068], ["N", 0.0, 0.0, 0.068], ["N", 0.1667, 0.3333, 0.068], ["N", 0.3333, 0.6667, 0.068], ["N", 0.3333, 0.1667, 0.068], ["N", 0.5, 0.5, 0.068], ["N", 0.6667, 0.8333, 0.068], ["N", 0.5, 0.0, 0.068], ["N", 0.6667, 0.3333, 0.068], ["N", 0.8333, 0.6667, 0.068], ["N", 0.8333, 0.1667, 0.068], ["Ga", 0.0, 0.5, 0.1092], ["Ga", 0.1667, 0.8333, 0.1092], ["Ga", 0.0, 0.0, 0.1092], ["Ga", 0.1667, 0.3333, 0.1092], ["Ga", 0.3333, 0.6667, 0.1092], ["Ga", 0.3333, 0.1667, 0.1092], ["Ga", 0.5, 0.5, 0.1092], ["Ga", 0.6667, 0.8333, 0.1092], ["Ga", 0.5, 0.0, 0.1092], ["Ga", 0.6667, 0.3333, 0.1092], ["Ga", 0.8333, 0.6667, 0.1092], ["Ga", 0.8333, 0.1667, 0.1092], ["N", 0.1667, 0.6667, 0.1226], ["N", 0.3333, 1.0, 0.1226], ["N", 0.1667, 0.1667, 0.1226], ["N", 0.3333, 0.5, 0.1226], ["N", 0.5, 0.8333, 0.1226], ["N", 0.5, 0.3333, 0.1226], ["N", 0.6667, 0.6667, 0.1226], ["N", 0.8333, 1.0, 0.1226], ["N", 0.6667, 0.1667, 0.1226], ["N", 0.8333, 0.5, 0.1226], ["N", 0.0, 0.8333, 0.1226], ["N", 1.0, 0.3333, 0.1226], ["Ga", 0.1667, 0.6667, 0.1638], ["Ga", 0.3333, 1.0, 0.1638], ["Ga", 0.1667, 0.1667, 0.1638], ["Ga", 0.3333, 0.5, 0.1638], ["Ga", 0.5, 0.8333, 0.1638], ["Ga", 0.5, 0.3333, 0.1638], ["Ga", 0.6667, 0.6667, 0.1638], ["Ga", 0.8333, 1.0, 0.1638], ["Ga", 0.6667, 0.1667, 0.1638], ["Ga", 0.8333, 0.5, 0.1638], ["Ga", 0.0, 0.8333, 0.1638], ["Ga", 1.0, 0.3333, 0.1638], ["N", 0.0, 0.5, 0.1772], ["N", 0.1667, 0.8333, 0.1772], ["N", 0.0, 0.0, 0.1772], ["N", 0.1667, 0.3333, 0.1772], ["N", 0.3333, 0.6667, 0.1772], ["N", 0.3333, 0.1667, 0.1772], ["N", 0.5, 0.5, 0.1772], ["N", 0.6667, 0.8333, 0.1772], ["N", 0.5, 0.0, 0.1772], ["N", 0.6667, 0.3333, 0.1772], ["N", 0.8333, 0.6667, 0.1772], ["N", 0.8333, 0.1667, 0.1772], ["Ga", 0.0, 0.5, 0.2183], ["Ga", 0.1667, 0.8333, 0.2183], ["Ga", 0.0, 0.0, 0.2183], ["Ga", 0.1667, 0.3333, 0.2183], ["Ga", 0.3333, 0.6667, 0.2183], ["Ga", 0.3333, 0.1667, 0.2183], ["Ga", 0.5, 0.5, 0.2183], ["Ga", 0.6667, 0.8333, 0.2183], ["Ga", 0.5, 0.0, 0.2183], ["Ga", 0.6667, 0.3333, 0.2183], ["Ga", 0.8333, 0.6667, 0.2183], ["Ga", 0.8333, 0.1667, 0.2183], ["N", 0.1667, 0.6667, 0.2318], ["N", 0.3333, 1.0, 0.2318], ["N", 0.1667, 0.1667, 0.2318], ["N", 0.3333, 0.5, 0.2318], ["N", 0.5, 0.8333, 0.2318], ["N", 0.5, 0.3333, 0.2318], ["N", 0.6667, 0.6667, 0.2318], ["N", 0.8333, 1.0, 0.2318], ["N", 0.6667, 0.1667, 0.2318], ["N", 0.8333, 0.5, 0.2318], ["N", 0.0, 0.8333, 0.2318], ["N", 1.0, 0.3333, 0.2318], ["H", 0.3333, 1.0, 0.2532], ["H", 0.1667, 0.1667, 0.2532], ["H", 0.3333, 0.5, 0.2532], ["H", 0.5, 0.8333, 0.2532], ["H", 0.6667, 0.6667, 0.2532], ["H", 0.6667, 0.1667, 0.2532], ["H", 0.8333, 0.5, 0.2532], ["H", 0.0, 0.8333, 0.2532], ["H", 1.0, 0.3333, 0.2532], ["B", 0.2259, 0.9101, 0.7991], ["N", 0.2772, 0.7016, 0.7243], ["B", 0.6255, 0.8748, 0.7442], ["Al", 0.881, 0.1452, 0.9], ["Al", 0.1057, 0.125, 0.7284], ["B", 0.331, 0.4573, 0.9473], ["B", 0.7549, 0.4329, 0.8911], ["O", 0.0211, 0.5643, 0.6267], ["O", 0.3216, 0.0588, 0.6566], ["O", 0.9956, 0.8307, 0.6727], ["Al", 0.6396, 0.6389, 0.9417], ["B", 0.9346, 0.1563, 0.6807], ["Al", 0.7609, 0.3061, 0.7524], ["O", 0.32, 0.4783, 0.9199], ["B", 0.3308, 0.2116, 0.7183], ["O", 0.3444, 0.9721, 0.7825], ["Al", 0.247, 0.4755, 0.8265], ["O", 0.5461, 0.4417, 0.6521], ["N", 0.6799, 0.8268, 0.9562], ["N", 0.6549, 0.6399, 0.8511], ["O", 0.7341, 0.1339, 0.915], ["O", 0.1975, 0.2077, 0.8888], ["O", 0.8121, 0.7209, 0.7609], ["N", 0.7264, 0.3289, 0.6272], ["B", 0.3407, 0.1023, 0.9377], ["O", 0.611, 0.6176, 0.905], ["O", 0.923, 0.1022, 0.8671], ["N", 0.7905, 0.1087, 0.6284], ["O", 0.9078, 0.0605, 0.8172], ["O", 0.8996, 0.3341, 0.7244], ["O", 0.2069, 0.372, 0.86], ["O", 0.7364, 0.8608, 0.6279], ["O", 0.4693, 0.2412, 0.7126], ["O", 0.4899, 0.0263, 0.6296], ["N", 0.6537, 0.3049, 0.8202], ["N", 0.002, 0.1272, 0.7573], ["Al", 0.9978, 0.6857, 0.6916], ["N", 0.7449, 0.5743, 0.96], ["Al", 0.6541, 0.6219, 0.6465], ["O", 0.7983, 0.628, 0.6281], ["O", 0.6215, 0.846, 0.7161], ["N", 0.1267, 0.8116, 0.9621], ["B", 0.19, 0.6068, 0.7033], ["N", 0.5619, 0.4693, 0.7364], ["B", 0.6893, 0.6584, 0.8812], ["O", 0.7079, 0.3687, 0.72], ["O", 0.7522, 0.4229, 0.8639], ["Al", 0.6702, 0.5568, 0.7676], ["B", 0.2313, 0.6938, 0.8144], ["N", 0.2902, 0.3271, 0.666], ["Al", 0.0265, 0.2866, 0.7764], ["O", 0.2264, 0.0786, 0.7146], ["O", 0.0625, 0.9247, 0.8753], ["O", 0.4661, 0.7243, 0.6645], ["B", 0.3011, 0.81, 0.7053], ["B", 0.8941, 0.1318, 0.8414], ["Al", 0.7419, 0.9566, 0.7971], ["O", 0.3084, 0.646, 0.6269], ["Al", 0.031, 0.3373, 0.9491], ["N", 0.7561, 0.4413, 0.9176], ["B", 0.887, 0.9987, 0.7485], ["N", 0.3446, 0.71, 0.9593], ["Al", 0.0926, 0.0372, 0.9033], ["Al", 0.6629, 0.1644, 0.6452], ["O", 0.4216, 0.5169, 0.8265], ["N", 0.5228, 0.2113, 0.8661], ["Al", 0.196, 0.3685, 0.8969], ["Al", 0.8173, 0.3383, 0.6921], ["O", 0.4645, 0.5142, 0.9594], ["N", 0.2224, 0.8551, 0.629], ["N", 0.0319, 0.4933, 0.9598], ["B", 0.6337, 0.3072, 0.8498], ["B", 0.4246, 0.4674, 0.7354], ["Al", 0.8647, 0.9845, 0.9502], ["Al", 0.8454, 0.5, 0.64], ["B", 0.6633, 0.41, 0.8022], ["O", 0.5108, 0.619, 0.6248], ["O", 0.8345, 0.743, 0.8866], ["B", 0.9305, 0.2322, 0.6398], ["O", 0.6956, 0.3219, 0.9606], ["Al", 0.8663, 0.8679, 0.6898], ["N", 0.4565, 0.1289, 0.9185], ["O", 0.0834, 0.0345, 0.6296], ["B", 0.4072, 0.3574, 0.6495], ["Al", 0.5211, 0.8446, 0.9546], ["B", 0.9328, 0.8299, 0.8684], ["N", 0.6194, 0.5103, 0.8048], ["O", 0.1261, 0.3477, 0.8054], ["B", 0.484, 0.1687, 0.8914], ["B", 0.7887, 0.9856, 0.6408], ["O", 0.4251, 0.5411, 0.7054], ["O", 0.0298, 0.3099, 0.9118], ["Al", 0.1826, 0.6832, 0.644], ["O", 0.907, 0.1608, 0.9631], ["O", 0.6333, 0.0344, 0.8013], ["B", 0.8941, 0.7791, 0.7385], ["N", 0.9198, 0.9161, 0.7266], ["Al", 0.5045, 0.9933, 0.7742], ["O", 0.4996, 0.8423, 0.7583], ["Al", 0.5256, 0.1099, 0.7113], ["B", 0.5846, 0.3726, 0.7231], ["B", 0.1059, 0.9208, 0.9522], ["O", 0.9322, 0.0281, 0.9162], ["O", 0.559, 0.0163, 0.9613], ["N", 0.1773, 0.7098, 0.6829], ["N", 0.057, 0.2725, 0.6249], ["O", 0.8398, 0.2144, 0.8389], ["B", 0.3535, 0.9838, 0.6391], ["O", 0.9903, 0.9406, 0.9641], ["B", 0.429, 0.6608, 0.6399], ["Al", 0.7455, 0.2153, 0.8105], ["O", 0.1964, 0.7977, 0.816], ["Al", 0.3411, 0.6593, 0.7578], ["O", 0.8531, 0.0053, 0.6681], ["O", 0.6467, 0.1772, 0.6823], ["O", 0.9421, 0.705, 0.7234], ["O", 0.2181, 0.6116, 0.8366], ["Al", 0.0453, 0.0051, 0.8224], ["N", 0.7496, 0.9459, 0.7594], ["O", 0.6983, 0.8006, 0.813], ["O", 0.2052, 0.3631, 0.9617], ["O", 0.5972, 0.1281, 0.7464], ["N", 0.1298, 0.4609, 0.7006], ["O", 0.7211, 0.4182, 0.7742], ["O", 0.3962, 0.943, 0.7023], ["O", 0.1732, 0.1552, 0.8387], ["O", 0.0372, 0.1698, 0.6971], ["Al", 0.1386, 0.9398, 0.6511], ["O", 0.8504, 0.2695, 0.7796], ["O", 0.3453, 0.2832, 0.6217], ["N", 0.1918, 0.0239, 0.9318], ["O", 0.2747, 0.6671, 0.7894], ["Al", 0.2571, 0.3964, 0.6974], ["O", 0.8958, 0.8372, 0.8401], ["O", 0.1312, 0.9566, 0.7991], ["Al", 0.173, 0.2183, 0.6396], ["Al", 0.6244, 0.1639, 0.9369], ["O", 0.7046, 0.7171, 0.6785], ["N", 0.2959, 0.3129, 0.7279], ["B", 0.5525, 0.5465, 0.8278], ["B", 0.7401, 0.4548, 0.9466], ["O", 0.413, 0.5511, 0.7559], ["Al", 0.5478, 0.7042, 0.6946], ["B", 0.7472, 0.758, 0.834], ["O", 0.3889, 0.1608, 0.9635], ["O", 0.1063, 0.4256, 0.7514], ["B", 0.047, 0.4052, 0.7264], ["Al", 0.166, 0.6741, 0.9546], ["O", 0.8793, 0.5143, 0.6766], ["B", 0.1915, 0.2373, 0.8598], ["N", 0.9059, 0.2568, 0.6687]]}, "structure_after_r2scan": {"lattice_angstrom": [[9.567, 5.524, 0.0], [-9.567, 5.524, 0.0], [0.0, 0.0, 47.579]], "sites_fractional": [["Ga", 0.9986, 0.5077, 0.5885], ["Ga", 0.1721, 0.8397, 0.5903], ["Ga", 0.008, 0.0058, 0.5909], ["Ga", 0.1412, 0.3277, 0.5897], ["Ga", 0.3284, 0.665, 0.5871], ["Ga", 0.3377, 0.1876, 0.5888], ["Ga", 0.49, 0.5038, 0.5897], ["Ga", 0.6735, 0.8386, 0.5901], ["Ga", 0.4969, 0.0048, 0.5891], ["Ga", 0.6723, 0.3342, 0.5911], ["Ga", 0.8265, 0.6652, 0.5895], ["Ga", 0.8245, 0.1607, 0.5889], ["N", 0.1679, 0.673, 0.5751], ["N", 0.3336, 0.0126, 0.5767], ["N", 0.1647, 0.1722, 0.5754], ["N", 0.32, 0.4936, 0.5764], ["N", 0.5007, 0.836, 0.5781], ["N", 0.5098, 0.3462, 0.5765], ["N", 0.6624, 0.6687, 0.5763], ["N", 0.8404, 0.0016, 0.5757], ["N", 0.6609, 0.1634, 0.575], ["N", 0.833, 0.5056, 0.5754], ["N", 0.9994, 0.8338, 0.5785], ["N", 0.9844, 0.3364, 0.5747], ["Ga", 0.1661, 0.6672, 0.5345], ["Ga", 0.3335, 0.0021, 0.5353], ["Ga", 0.166, 0.1671, 0.5349], ["Ga", 0.3313, 0.4979, 0.5351], ["Ga", 0.5012, 0.8346, 0.5355], ["Ga", 0.5025, 0.3354, 0.5354], ["Ga", 0.6664, 0.6668, 0.5352], ["Ga", 0.8352, 0.0006, 0.5351], ["Ga", 0.6664, 0.1669, 0.5348], ["Ga", 0.833, 0.5001, 0.5351], ["Ga", 0.9997, 0.8335, 0.536], ["Ga", 0.9979, 0.3338, 0.5345], ["N", 0.0, 0.5, 0.5217], ["N", 0.1667, 0.8333, 0.5217], ["N", 0.0, 0.0, 0.5217], ["N", 0.1667, 0.3333, 0.5217], ["N", 0.3333, 0.6667, 0.5217], ["N", 0.3333, 0.1667, 0.5217], ["N", 0.5, 0.5, 0.5217], ["N", 0.6667, 0.8333, 0.5217], ["N", 0.5, 0.0, 0.5217], ["N", 0.6667, 0.3333, 0.5217], ["N", 0.8333, 0.6667, 0.5217], ["N", 0.8333, 0.1667, 0.5217], ["Ga", 0.0, 0.5, 0.4805], ["Ga", 0.1667, 0.8333, 0.4805], ["Ga", 0.0, 0.0, 0.4805], ["Ga", 0.1667, 0.3333, 0.4805], ["Ga", 0.3333, 0.6667, 0.4805], ["Ga", 0.3333, 0.1667, 0.4805], ["Ga", 0.5, 0.5, 0.4805], ["Ga", 0.6667, 0.8333, 0.4805], ["Ga", 0.5, 0.0, 0.4805], ["Ga", 0.6667, 0.3333, 0.4805], ["Ga", 0.8333, 0.6667, 0.4805], ["Ga", 0.8333, 0.1667, 0.4805], ["N", 0.1667, 0.6667, 0.4671], ["N", 0.3333, 1.0, 0.4671], ["N", 0.1667, 0.1667, 0.4671], ["N", 0.3333, 0.5, 0.4671], ["N", 0.5, 0.8333, 0.4671], ["N", 0.5, 0.3333, 0.4671], ["N", 0.6667, 0.6667, 0.4671], ["N", 0.8333, 1.0, 0.4671], ["N", 0.6667, 0.1667, 0.4671], ["N", 0.8333, 0.5, 0.4671], ["N", 0.0, 0.8333, 0.4671], ["N", 1.0, 0.3333, 0.4671], ["Ga", 0.1667, 0.6667, 0.4259], ["Ga", 0.3333, 1.0, 0.4259], ["Ga", 0.1667, 0.1667, 0.4259], ["Ga", 0.3333, 0.5, 0.4259], ["Ga", 0.5, 0.8333, 0.4259], ["Ga", 0.5, 0.3333, 0.4259], ["Ga", 0.6667, 0.6667, 0.4259], ["Ga", 0.8333, 1.0, 0.4259], ["Ga", 0.6667, 0.1667, 0.4259], ["Ga", 0.8333, 0.5, 0.4259], ["Ga", 0.0, 0.8333, 0.4259], ["Ga", 1.0, 0.3333, 0.4259], ["N", 0.0, 0.5, 0.4125], ["N", 0.1667, 0.8333, 0.4125], ["N", 0.0, 0.0, 0.4125], ["N", 0.1667, 0.3333, 0.4125], ["N", 0.3333, 0.6667, 0.4125], ["N", 0.3333, 0.1667, 0.4125], ["N", 0.5, 0.5, 0.4125], ["N", 0.6667, 0.8333, 0.4125], ["N", 0.5, 0.0, 0.4125], ["N", 0.6667, 0.3333, 0.4125], ["N", 0.8333, 0.6667, 0.4125], ["N", 0.8333, 0.1667, 0.4125], ["Ga", 0.0, 0.5, 0.3714], ["Ga", 0.1667, 0.8333, 0.3714], ["Ga", 0.0, 0.0, 0.3714], ["Ga", 0.1667, 0.3333, 0.3714], ["Ga", 0.3333, 0.6667, 0.3714], ["Ga", 0.3333, 0.1667, 0.3714], ["Ga", 0.5, 0.5, 0.3714], ["Ga", 0.6667, 0.8333, 0.3714], ["Ga", 0.5, 0.0, 0.3714], ["Ga", 0.6667, 0.3333, 0.3714], ["Ga", 0.8333, 0.6667, 0.3714], ["Ga", 0.8333, 0.1667, 0.3714], ["N", 0.1667, 0.6667, 0.3579], ["N", 0.3333, 1.0, 0.3579], ["N", 0.1667, 0.1667, 0.3579], ["N", 0.3333, 0.5, 0.3579], ["N", 0.5, 0.8333, 0.3579], ["N", 0.5, 0.3333, 0.3579], ["N", 0.6667, 0.6667, 0.3579], ["N", 0.8333, 1.0, 0.3579], ["N", 0.6667, 0.1667, 0.3579], ["N", 0.8333, 0.5, 0.3579], ["N", 0.0, 0.8333, 0.3579], ["N", 1.0, 0.3333, 0.3579], ["H", 0.3333, 1.0, 0.3365], ["H", 0.1667, 0.1667, 0.3365], ["H", 0.3333, 0.5, 0.3365], ["H", 0.5, 0.8333, 0.3365], ["H", 0.6667, 0.6667, 0.3365], ["H", 0.6667, 0.1667, 0.3365], ["H", 0.8333, 0.5, 0.3365], ["H", 0.0, 0.8333, 0.3365], ["H", 1.0, 0.3333, 0.3365], ["Ga", 0.002, 0.4955, 0.9989], ["Ga", 0.1592, 0.8267, 0.0013], ["Ga", 0.0003, 0.9874, 0.0031], ["Ga", 0.1736, 0.3335, 0.0021], ["Ga", 0.3352, 0.6699, 0.9986], ["Ga", 0.3368, 0.1611, 0.9998], ["Ga", 0.4988, 0.4971, 0.9995], ["Ga", 0.6689, 0.826, 0.9993], ["Ga", 0.5043, 0.0029, 0.0003], ["Ga", 0.6697, 0.3304, 0.0012], ["Ga", 0.8241, 0.6485, 0.9957], ["Ga", 0.8403, 0.1634, 0.0012], ["N", 0.1679, 0.6638, 0.014], ["N", 0.3339, 0.9943, 0.0137], ["N", 0.1686, 0.1615, 0.0128], ["N", 0.3366, 0.5026, 0.0138], ["N", 0.5061, 0.8347, 0.0129], ["N", 0.5012, 0.3321, 0.013], ["N", 0.6655, 0.6611, 0.0129], ["N", 0.8338, 0.9933, 0.0135], ["N", 0.6729, 0.1652, 0.0139], ["N", 0.8365, 0.4953, 0.0136], ["N", 0.9896, 0.8181, 0.015], ["N", 0.0046, 0.3299, 0.0141], ["Ga", 0.1668, 0.6661, 0.0544], ["Ga", 0.3334, 0.9988, 0.0545], ["Ga", 0.1674, 0.1662, 0.0546], ["Ga", 0.3345, 0.5017, 0.0546], ["Ga", 0.5007, 0.8333, 0.054], ["Ga", 0.5004, 0.334, 0.0543], ["Ga", 0.6675, 0.6661, 0.0539], ["Ga", 0.8324, 0.9986, 0.0547], ["Ga", 0.6674, 0.1666, 0.0548], ["Ga", 0.8348, 0.5011, 0.0541], ["Ga", 0.9978, 0.8296, 0.055], ["Ga", 0.0005, 0.334, 0.0548], ["N", 0.0, 0.5, 0.068], ["N", 0.1667, 0.8333, 0.068], ["N", 0.0, 0.0, 0.068], ["N", 0.1667, 0.3333, 0.068], ["N", 0.3333, 0.6667, 0.068], ["N", 0.3333, 0.1667, 0.068], ["N", 0.5, 0.5, 0.068], ["N", 0.6667, 0.8333, 0.068], ["N", 0.5, 0.0, 0.068], ["N", 0.6667, 0.3333, 0.068], ["N", 0.8333, 0.6667, 0.068], ["N", 0.8333, 0.1667, 0.068], ["Ga", 0.0, 0.5, 0.1092], ["Ga", 0.1667, 0.8333, 0.1092], ["Ga", 0.0, 0.0, 0.1092], ["Ga", 0.1667, 0.3333, 0.1092], ["Ga", 0.3333, 0.6667, 0.1092], ["Ga", 0.3333, 0.1667, 0.1092], ["Ga", 0.5, 0.5, 0.1092], ["Ga", 0.6667, 0.8333, 0.1092], ["Ga", 0.5, 0.0, 0.1092], ["Ga", 0.6667, 0.3333, 0.1092], ["Ga", 0.8333, 0.6667, 0.1092], ["Ga", 0.8333, 0.1667, 0.1092], ["N", 0.1667, 0.6667, 0.1226], ["N", 0.3333, 1.0, 0.1226], ["N", 0.1667, 0.1667, 0.1226], ["N", 0.3333, 0.5, 0.1226], ["N", 0.5, 0.8333, 0.1226], ["N", 0.5, 0.3333, 0.1226], ["N", 0.6667, 0.6667, 0.1226], ["N", 0.8333, 1.0, 0.1226], ["N", 0.6667, 0.1667, 0.1226], ["N", 0.8333, 0.5, 0.1226], ["N", 0.0, 0.8333, 0.1226], ["N", 1.0, 0.3333, 0.1226], ["Ga", 0.1667, 0.6667, 0.1638], ["Ga", 0.3333, 1.0, 0.1638], ["Ga", 0.1667, 0.1667, 0.1638], ["Ga", 0.3333, 0.5, 0.1638], ["Ga", 0.5, 0.8333, 0.1638], ["Ga", 0.5, 0.3333, 0.1638], ["Ga", 0.6667, 0.6667, 0.1638], ["Ga", 0.8333, 1.0, 0.1638], ["Ga", 0.6667, 0.1667, 0.1638], ["Ga", 0.8333, 0.5, 0.1638], ["Ga", 0.0, 0.8333, 0.1638], ["Ga", 1.0, 0.3333, 0.1638], ["N", 0.0, 0.5, 0.1772], ["N", 0.1667, 0.8333, 0.1772], ["N", 0.0, 0.0, 0.1772], ["N", 0.1667, 0.3333, 0.1772], ["N", 0.3333, 0.6667, 0.1772], ["N", 0.3333, 0.1667, 0.1772], ["N", 0.5, 0.5, 0.1772], ["N", 0.6667, 0.8333, 0.1772], ["N", 0.5, 0.0, 0.1772], ["N", 0.6667, 0.3333, 0.1772], ["N", 0.8333, 0.6667, 0.1772], ["N", 0.8333, 0.1667, 0.1772], ["Ga", 0.0, 0.5, 0.2183], ["Ga", 0.1667, 0.8333, 0.2183], ["Ga", 0.0, 0.0, 0.2183], ["Ga", 0.1667, 0.3333, 0.2183], ["Ga", 0.3333, 0.6667, 0.2183], ["Ga", 0.3333, 0.1667, 0.2183], ["Ga", 0.5, 0.5, 0.2183], ["Ga", 0.6667, 0.8333, 0.2183], ["Ga", 0.5, 0.0, 0.2183], ["Ga", 0.6667, 0.3333, 0.2183], ["Ga", 0.8333, 0.6667, 0.2183], ["Ga", 0.8333, 0.1667, 0.2183], ["N", 0.1667, 0.6667, 0.2318], ["N", 0.3333, 1.0, 0.2318], ["N", 0.1667, 0.1667, 0.2318], ["N", 0.3333, 0.5, 0.2318], ["N", 0.5, 0.8333, 0.2318], ["N", 0.5, 0.3333, 0.2318], ["N", 0.6667, 0.6667, 0.2318], ["N", 0.8333, 1.0, 0.2318], ["N", 0.6667, 0.1667, 0.2318], ["N", 0.8333, 0.5, 0.2318], ["N", 0.0, 0.8333, 0.2318], ["N", 1.0, 0.3333, 0.2318], ["H", 0.3333, 1.0, 0.2532], ["H", 0.1667, 0.1667, 0.2532], ["H", 0.3333, 0.5, 0.2532], ["H", 0.5, 0.8333, 0.2532], ["H", 0.6667, 0.6667, 0.2532], ["H", 0.6667, 0.1667, 0.2532], ["H", 0.8333, 0.5, 0.2532], ["H", 0.0, 0.8333, 0.2532], ["H", 1.0, 0.3333, 0.2532], ["B", 0.21, 0.9052, 0.7989], ["N", 0.2609, 0.6985, 0.726], ["B", 0.6128, 0.8728, 0.7443], ["Al", 0.8748, 0.1444, 0.8998], ["Al", 0.092, 0.1205, 0.7297], ["B", 0.3253, 0.4539, 0.9473], ["B", 0.7108, 0.4163, 0.8916], ["O", 0.0165, 0.5654, 0.6271], ["O", 0.319, 0.0594, 0.6571], ["O", 0.9886, 0.8304, 0.673], ["Al", 0.6326, 0.6367, 0.941], ["B", 0.9238, 0.156, 0.6817], ["Al", 0.7482, 0.3039, 0.7534], ["O", 0.3119, 0.4749, 0.9201], ["B", 0.3175, 0.2102, 0.7185], ["O", 0.3282, 0.9664, 0.7823], ["Al", 0.2351, 0.476, 0.8263], ["O", 0.5379, 0.4351, 0.6536], ["N", 0.6738, 0.8261, 0.9564], ["N", 0.6437, 0.6445, 0.8514], ["O", 0.7287, 0.1277, 0.9162], ["O", 0.1907, 0.2054, 0.8887], ["O", 0.8052, 0.7187, 0.7617], ["N", 0.7249, 0.3265, 0.6277], ["B", 0.3325, 0.096, 0.9381], ["O", 0.5993, 0.6142, 0.9049], ["O", 0.9147, 0.1041, 0.8669], ["N", 0.7868, 0.1065, 0.6284], ["O", 0.8917, 0.0607, 0.8172], ["O", 0.8862, 0.3308, 0.7253], ["O", 0.1971, 0.3684, 0.8596], ["O", 0.7329, 0.8596, 0.628], ["O", 0.4568, 0.24, 0.7136], ["O", 0.4871, 0.0265, 0.6299], ["N", 0.6276, 0.2938, 0.8203], ["N", 0.9899, 0.1206, 0.7591], ["Al", 0.9895, 0.6846, 0.692], ["N", 0.737, 0.5699, 0.9596], ["Al", 0.6464, 0.6147, 0.648], ["O", 0.7889, 0.6219, 0.6285], ["O", 0.6087, 0.8444, 0.7162], ["N", 0.1178, 0.8079, 0.9623], ["B", 0.1792, 0.6039, 0.7047], ["N", 0.5502, 0.4684, 0.7376], ["B", 0.678, 0.6596, 0.8808], ["O", 0.6958, 0.3686, 0.721], ["O", 0.7019, 0.4156, 0.8647], ["Al", 0.6627, 0.5552, 0.7685], ["B", 0.2179, 0.6914, 0.8155], ["N", 0.282, 0.3223, 0.6675], ["Al", 0.0107, 0.2797, 0.7777], ["O", 0.2125, 0.0775, 0.7143], ["O", 0.0538, 0.9154, 0.8772], ["O", 0.4625, 0.7251, 0.6646], ["B", 0.2892, 0.807, 0.7067], ["B", 0.8779, 0.13, 0.8415], ["Al", 0.726, 0.9539, 0.7972], ["O", 0.3041, 0.645, 0.6272], ["Al", 0.0268, 0.3361, 0.9487], ["N", 0.7175, 0.4064, 0.9184], ["B", 0.8742, 0.995, 0.7494], ["N", 0.343, 0.7165, 0.9595], ["Al", 0.0867, 0.0357, 0.9033], ["Al", 0.6622, 0.1638, 0.6468], ["O", 0.4099, 0.5192, 0.827], ["N", 0.5028, 0.1782, 0.8658], ["Al", 0.19, 0.3663, 0.8964], ["Al", 0.8039, 0.3379, 0.6936], ["O", 0.4586, 0.5127, 0.9596], ["N", 0.2188, 0.8555, 0.6297], ["N", 0.0317, 0.494, 0.96], ["B", 0.6011, 0.288, 0.8495], ["B", 0.4125, 0.4644, 0.7367], ["Al", 0.8579, 0.984, 0.9496], ["Al", 0.8413, 0.498, 0.6407], ["B", 0.6474, 0.4061, 0.8029], ["O", 0.506, 0.6145, 0.6257], ["O", 0.8223, 0.7428, 0.8871], ["B", 0.9228, 0.2331, 0.6404], ["O", 0.6913, 0.3191, 0.9626], ["Al", 0.8582, 0.8659, 0.6904], ["N", 0.4436, 0.1126, 0.9192], ["O", 0.0796, 0.0349, 0.63], ["B", 0.3985, 0.3534, 0.6512], ["Al", 0.5185, 0.8508, 0.9524], ["B", 0.9236, 0.8291, 0.869], ["N", 0.6083, 0.5096, 0.8056], ["O", 0.1091, 0.3436, 0.8069], ["B", 0.4625, 0.1394, 0.8912], ["B", 0.7847, 0.9842, 0.6411], ["O", 0.4142, 0.5389, 0.7055], ["O", 0.0244, 0.3085, 0.9119], ["Al", 0.1781, 0.6825, 0.6449], ["O", 0.9059, 0.1607, 0.9638], ["O", 0.6147, 0.0278, 0.8018], ["B", 0.8854, 0.777, 0.739], ["N", 0.9097, 0.9141, 0.7272], ["Al", 0.4893, 0.9901, 0.7743], ["O", 0.487, 0.8407, 0.7585], ["Al", 0.5114, 0.108, 0.7121], ["B", 0.572, 0.3717, 0.724], ["B", 0.0965, 0.9176, 0.9524], ["O", 0.9276, 0.0287, 0.9162], ["O", 0.5589, 0.0208, 0.9617], ["N", 0.1679, 0.7069, 0.6834], ["N", 0.0523, 0.2767, 0.6261], ["O", 0.8159, 0.2065, 0.8401], ["B", 0.3503, 0.9842, 0.6395], ["O", 0.9784, 0.9342, 0.9644], ["B", 0.4252, 0.66, 0.6404], ["Al", 0.7249, 0.2086, 0.8111], ["O", 0.1831, 0.7954, 0.8167], ["Al", 0.3302, 0.6594, 0.7589], ["O", 0.8459, 0.0035, 0.6684], ["O", 0.6348, 0.1762, 0.6833], ["O", 0.9357, 0.7045, 0.7238], ["O", 0.2039, 0.6096, 0.838], ["Al", 0.0292, 0.0054, 0.8206], ["N", 0.7361, 0.9433, 0.7596], ["O", 0.6904, 0.8001, 0.8127], ["O", 0.2003, 0.3606, 0.962], ["O", 0.5832, 0.1262, 0.747], ["N", 0.1183, 0.4584, 0.7016], ["O", 0.7098, 0.416, 0.7753], ["O", 0.3837, 0.9401, 0.7034], ["O", 0.1573, 0.1464, 0.839], ["O", 0.0234, 0.1702, 0.6987], ["Al", 0.1349, 0.9411, 0.6523], ["O", 0.8344, 0.2639, 0.7808], ["O", 0.3378, 0.2845, 0.6221], ["N", 0.1827, 0.0234, 0.933], ["O", 0.2645, 0.6623, 0.791], ["Al", 0.2459, 0.3939, 0.6988], ["O", 0.8871, 0.8414, 0.841], ["O", 0.1146, 0.9509, 0.7986], ["Al", 0.1664, 0.2188, 0.6404], ["Al", 0.6223, 0.1727, 0.9357], ["O", 0.697, 0.7137, 0.6793], ["N", 0.2831, 0.3101, 0.7291], ["B", 0.5411, 0.549, 0.8278], ["B", 0.7242, 0.4448, 0.947], ["O", 0.3985, 0.5495, 0.7564], ["Al", 0.5391, 0.7011, 0.6955], ["B", 0.7384, 0.7603, 0.8343], ["O", 0.3829, 0.1608, 0.9635], ["O", 0.0904, 0.418, 0.7526], ["B", 0.0346, 0.4003, 0.7274], ["Al", 0.1631, 0.675, 0.9535], ["O", 0.8689, 0.5129, 0.6773], ["B", 0.1805, 0.2333, 0.8594], ["N", 0.8916, 0.2537, 0.6691]]}, "definitions": "The barrier for holes is the channel's valence edge less the insulator's, and that for electrons is the insulator's conduction edge less the channel's. By our own rule, the glass's valence edge passes over one filled level for every 20 anions, which in oxides usually puts it 0.2 to 0.7 eV under the highest, and with nitrogen can put it further. Its conduction edge passes over up to as many empty levels that are spread over fewer than ten atoms.", "run_times": ["r²SCAN and HSE06 on the channel's crystal (4 atoms): 11 s on 16 vCPUs (Intel Xeon).", "melt, quench and vibrations of the glass with PET-MAD, 6 runs (134 atoms): 3,518 to 6,356 s each on 4 vCPUs (AMD EPYC).", "r²SCAN relaxation of the glass in the DFT code, 6 runs (134 atoms): 129 to 418 s each on 16 vCPUs (AMD EPYC, Intel Xeon).", "levels of the glass in the DFT code, once with HSE06 and twice with dielectric-dependent PBE0, 6 runs (134 atoms): 173 to 423 s each on 16 vCPUs (AMD EPYC, Intel Xeon).", "melt and quench of the insulator on the channel with PET-MAD, 10 runs (319 atoms): 717 to 1,908 s each on 16 vCPUs (AMD EPYC, Intel Xeon).", "r²SCAN relaxation of the stack in the DFT code, 10 runs (409 atoms): 470 to 1,843 s each on 16 vCPUs (AMD EPYC, Intel Xeon)."]}